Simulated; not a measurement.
{"formula": "Mn2Pd4Au3", "space_group": "C2/m", "property": "magnetic ground state among collinear orders", "method": {"name": "r²SCAN", "program": "dft", "known_error": "On metals of V to Ni other than oxides and halides in our tests, it told rightly whether a magnet has a net moment or is an antiferromagnet in 82 of 96, made strong magnets' net moments 14% too large on average, and gave moments to 13 of 22 that have no magnetic order. Its competing phases and elements may have used any of our builds. Put on one zero, their energies agreed within 0.13 meV per atom in nine of ten, but about one magnetic run in fifty ended in another state."}, "notes": ["The moments are spins alone, and a site's is that within a sphere whose radius is about 0.4 of its atom's shortest bond.", "A label such as Pd1 counts that element's sites, in the structure's order.", "The values with spin–orbit coupling rest on a further run, with no atom moved and the spins started along c. All the others leave it out.", "Plain r²SCAN's moments in the antiferromagnetic metals that we tested were about right where the measured ones are large, but 1 to 2 μB too high where those are about 2 μB or less. Plain r²SCAN also gives moments, small or large, to many metals that have no magnetic order."], "caution": "Some of these results are doubtful; see the notes after them.", "structure": {"cell": {"a": 8.843, "b": 4.006, "c": 8.402, "beta": 107.69}, "sites": [["Mn", "4i", 0.3327, 0, 0.7835], ["Pd", "4i", -0.0004, 0, 0.67], ["Pd", "4i", 0.3335, 0, 0.1106], ["Au", "2a", 0, 0, 0], ["Au", "4i", 0.3335, 0, 0.4433]], "relaxed_in": "r²SCAN", "starting_structure": "a calculated one from the Alexandria database"}, "values": {"magnetic_order": "antiferromagnetic", "kind_of_order_is_decided_in_this_method": true, "net_moment_μB_per_formula_unit": 0.0, "site_moments_μB": {"Mn": [4.24, -4.24], "Pd1": [0.04, -0.04], "Au1": [0.07, -0.07]}, "with_spin_orbit": {"sizes_of_spin_moments_μB": {"Mn": 4.24}}, "without_it_on_the_same_k_points": {"sizes_of_spin_moments_μB": {"Mn": 4.25}}, "list_of_orders": [{"order": "the ground state's order (spins opposed in none of the Mn–Mn pairs at 3.95 Å, all at 4.75 Å and all at 4.97 Å)", "energy_meV_per_magnetic_atom": -50}, {"order": "spins opposed in none of the Mn–Mn pairs at 3.95 Å, all at 4.75 Å and none at 4.97 Å", "energy_meV_per_magnetic_atom": -40}, {"order": "spins opposed in all of the Mn–Mn pairs at 3.95 Å, none at 4.75 Å and none at 4.97 Å", "energy_meV_per_magnetic_atom": -18.2}, {"order": "spins opposed in all of the Mn–Mn pairs at 3.95 Å, none at 4.75 Å and all at 4.97 Å", "energy_meV_per_magnetic_atom": -5.0}, {"order": "parallel spins", "energy_meV_per_magnetic_atom": 0}]}, "ground_state": {"method": "r²SCAN", "program": "dft", "energy_above_hull_meV_per_atom": 17}, "notes_on_the_results": {"notes": ["By their coarse meshes of k-points, the list's energies can be several meV off.", "Spins are parallel out to 4.01 Å, and opposed in all of the Mn–Mn pairs at 4.76 Å and in all at 4.85 Å. The spins form alternating (010) layers, 2.0 Å apart.", "This is the lowest state found from 12 collinear starts. The list's distances and energies, per Mn, are from rougher runs with fewer k-points, on the structure relaxed from parallel spins. With the two compared states relaxed and with the full k-points, this state lies 50 meV per Mn below parallel spins. The list leaves out further states, from −4.1 up."]}}